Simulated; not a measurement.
{"formula": "PdTi2Se6", "space_group": "C2/m", "property": "electric field gradients and quadrupole couplings", "method": {"name": "r²SCAN+rVV10", "program": "dft", "known_error": "In our tests on 74 crystals, 83 quadrupole couplings of various elements lay typically 10% from the measured ones, and within 25% four times in five, though small ones can be far off."}, "notes": ["The gradients are for atoms at rest. Vzz is the tensor's principal value of largest size. A coupling is the size of eQVzz/h, for the isotope's tabulated quadrupole moment Q (Stone, IAEA, INDC(NDS)-0833, 2021). A site's number counts its element's sites in the structure's order."], "caution": "Some of these results are doubtful; see the notes after them.", "structure": {"cell": {"a": 12.518, "b": 3.286, "c": 10.631, "beta": 115.39}, "sites": [["Pd", "2a", 0, 0, 0], ["Ti", "4i", 0.3281, 0, 0.7201], ["Se", "4i", 0.0022, 0, 0.2327], ["Se", "4i", 0.2158, 0, 0.1227], ["Se", "4i", 0.3222, 0, 0.4556]], "relaxed_in": "r²SCAN+rVV10", "starting_structure": "a calculated one from the Alexandria database"}, "values": {"sites": {"Pd": {"Vzz_1e21_V_per_m2": null}, "Ti": {"Vzz_1e21_V_per_m2": 1.85, "asymmetry": 0.87, "Vzz_axis": "at 67° to its shortest bond (to Se)", "isotope": "49Ti", "quadrupole_coupling_size_MHz": 11.1, "highest_NQR_line_MHz": 2.18}, "Se1": {"Vzz_1e21_V_per_m2": -15.3, "asymmetry": 0.28}, "Se2": {"Vzz_1e21_V_per_m2": -11.1, "asymmetry": 0.81}, "Se3": {"Vzz_1e21_V_per_m2": 19.0, "asymmetry": 0.92}}}, "ground_state": {"method": "r²SCAN+rVV10", "program": "dft", "energy_above_hull_meV_per_atom": 123, "magnetic_order": "none"}, "notes_on_the_results": {"notes": ["In 10²¹ V/m², Vzz comes out as +2.36 (asymmetry 0.05) at Pd. That isn't given as a value, since it's what is left of large parts that cancel, on which our codes have disagreed.", "At Se1, Se2 and Se3, a coarser mesh of k-points may change the gradient by up to a quarter, or by 0.04 × 10²¹ V/m² where it is small.", "Where the asymmetry is near 1, Vzz's sign and axis say little."]}, "run_times": {"this_property": ["r²SCAN+rVV10 single point with electric field gradients, 2 runs (9 atoms): 23 s (960 k-points) and 68 s (2,240 k-points) on 16 vCPUs (Intel Xeon)."]}}